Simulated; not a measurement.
{"title": "Mg dissolved in hexagonal VN", "series": ["Guests in hexagonal VN, between the sites", "Guests in hexagonal VN, on the V site", "Mg in conducting nitrides, between the sites", "Mg in conducting nitrides, on a metal's site"], "method": "Plane-wave PAW DFT in our DFT code, in a neutral periodic cell of the ideal crystal, of fixed size, at 0 K, with no zero-point energy or spin–orbit coupling. The learned potential PET-OMat-S 1.0 proposed starting structures, and gives none of the values. r²SCAN relaxed them with quicker settings: a 2×2×2 k-mesh, a smearing of 0.2 eV, coarser grids, larger cores for a host's late metals, and plane waves that fade out around 390 eV. r²SCAN's energies are single points at those structures, on a 6×6×6 mesh (interpolated from a coarser one) with that cutoff at 510 eV and a search for lower electronic and magnetic states, and are extrapolated from a smearing of 0.1 eV to none. PBEsol, RPBE and optB86b-vdW gave single points on the coarse mesh, with spin only where r²SCAN has moments and with those structures stretched to each one's own lattice, and take r²SCAN's correction for the mesh.", "definitions": "A solution energy is that of putting one guest atom in the crystal, and is positive where that costs energy. The guest comes from hexagonal close-packed Mg. A removed host atom goes to a reservoir at either of two limits. Each is where the host meets that pure element (body-centred cubic V; N₂ gas) or, if that comes first, where the other element's vacancies cost nothing. Each method has its own limits, which are named as in r²SCAN. These are outer bounds, which ignore antisites, the host's other compounds and any that the guest would form. A relaxation volume is by how much the defect would swell the crystal at a fixed shape (which the bulk modulus also assumes), from the cell's pressure. The strain energy is roughly what that swelling would take off the solution energy, and hasn't been taken off. A route's highest saddle includes the making of any vacancy, and so is its activation energy in equilibrium, along its easiest direction. Routes and sites that aren't listed aren't compared, and may be lower.", "known_errors": "These solution energies haven't been checked against measurements. Interstitials' barriers in compounds haven't been checked against measurements. In compounds, activation energies were on average 51% off the measured ones, and 9 of 10 were too high. That misses our mark for the values. In tests, a final mesh 1.6 times as dense moved 9 solution energies by 0.03 eV on average (0.9% of their size, and 0.06 eV at most). Cells of twice the size moved 15 solution energies by 0.05 eV on average (1.4% of their size, and 0.19 eV at most). VASP in our DFT code's place moved 9 solution energies by 0.01 eV on average (0.3% of their size, and 0.03 eV at most).", "doubts": ["Some of these results are doubtful; see the notes after them."], "host": {"name": "hexagonal VN", "structure": "WC type", "space_group": "P-6m2 (187)", "r²SCAN lattice constants, Å": [2.728, 2.728, 2.633], "r²SCAN bulk modulus, GPa": 359, "supercell": "128 sites, at least 10.53 Å from their images", "formation energy, eV per atom": {"r²SCAN": -1.35, "PBEsol": -1.38, "RPBE": -0.97, "optB86b-vdW": -1.37}, "r²SCAN mean Bader charges, e": {"V": 1.49, "N": -1.49}, "r²SCAN chemical potentials, in eV from the pure elements'": {"V-rich": {"V": 0.0, "N": -2.71}, "N-rich": {"V": -2.71, "N": 0.0}}}, "sites": {"on the V site": {"solution energy, eV": {"against pure V": {"r²SCAN": 3.01, "PBEsol": 3.38, "RPBE": 2.98, "optB86b-vdW": 3.16}, "V-rich": {"r²SCAN": 3.01, "PBEsol": 3.38, "RPBE": 2.98, "optB86b-vdW": 3.16}, "N-rich": {"r²SCAN": 0.3, "PBEsol": 0.62, "RPBE": 1.03, "optB86b-vdW": 0.42}}, "agreement": "r²SCAN, PBEsol, RPBE and optB86b-vdW put its value against pure V from 2.98 to 3.38 eV, a spread of 13% of r²SCAN's value.", "in r²SCAN": {"guest's nearest atoms' distances, Å": {"N": [2.12, 2.12, 2.12, 2.12, 2.12, 2.12], "V": [2.63, 2.63, 2.75, 2.75, 2.75, 2.75, 2.76, 2.76]}, "guest's Bader charge, e": 1.69, "guest's Bader volume, Å³": 4.2, "guest's moment, μB": 0.03, "relaxation volume, Å³": 3.2, "those distances in the perfect crystal, Å": {"N": [2.05, 2.05, 2.05, 2.05, 2.05, 2.05], "V": [2.63, 2.63]}, "guest's distance from the site, Å": 0.0, "largest move of a host atom, Å": 0.07, "strain energy of the fixed cell, eV": 0.01, "atoms around the guest (x y z from it, Å)": "N -1.40 -0.81 1.37; N 0.00 1.62 -1.37; N -1.40 -0.81 -1.37; N 0.00 1.62 1.37; N 1.40 -0.81 1.37; N 1.40 -0.81 -1.37; V 0.00 0.00 2.63; V 0.00 0.00 -2.63; V -1.39 -2.38 0.00; V -2.75 -0.01 0.00; V -1.37 2.39 0.00; V 1.37 2.39 0.00; V 1.39 -2.38 0.00; V 2.76 -0.01 0.00; N 0.00 -3.14 -1.31; N 0.00 -3.14 1.31; N -2.72 1.57 -1.31; N -2.72 1.57 1.31; N 2.72 1.57 -1.31; N 2.72 1.57 1.31"}}, "added, as an interstitial": {"solution energy, eV": {"r²SCAN": 10.26, "PBEsol": 10.43, "RPBE": 10.01, "optB86b-vdW": 10.06}, "agreement": "r²SCAN, PBEsol, RPBE and optB86b-vdW put it from 10.01 to 10.43 eV, a spread of 4% of r²SCAN's value.", "in r²SCAN": {"form": "The guest lies off the sites, 1.57 Å from the nearest.", "guest's nearest atoms' distances, Å": {"N": [1.78, 1.78, 1.78], "V": [2.21, 2.21, 2.21, 2.21, 2.21, 2.21]}, "guest's moment, μB": 0.0, "relaxation volume, Å³": 15.7, "atoms around the guest (x y z from it, Å)": "N -1.54 0.89 0.00; N 0.00 -1.78 0.00; N 1.54 0.89 0.00; V 0.00 1.71 1.40; V -1.48 -0.85 1.40; V 1.48 -0.85 1.40; V -1.48 -0.85 -1.40; V 0.00 1.71 -1.40; V 1.48 -0.85 -1.40; N -1.38 0.80 2.65; N 0.00 -1.60 2.65; N 1.38 0.80 2.65; N -1.38 0.80 -2.65; N 0.00 -1.60 -2.65; N 1.38 0.80 -2.65; N -2.76 -1.59 0.00; N 0.00 3.18 0.00; N 2.76 -1.59 0.00; V -2.77 1.60 1.33; V -2.77 1.60 -1.34; V 0.00 -3.20 1.33; V 2.77 1.60 1.33", "strain energy of the fixed cell, eV": 0.26}}}, "compared": {"V-rich": {"lowest of these sites": {"r²SCAN": "V site", "PBEsol": "V site", "RPBE": "V site", "optB86b-vdW": "V site"}, "each route's highest saddle over the guest on its lowest site, eV": {"as an interstitial": {"r²SCAN": 8.62, "PBEsol": 8.64, "RPBE": 8.37, "optB86b-vdW": 8.38}, "by V vacancies": {"r²SCAN": 6.62, "PBEsol": 6.9, "RPBE": 5.91, "optB86b-vdW": 6.69}}, "lowest of these routes": {"r²SCAN": "by V vacancies", "PBEsol": "by V vacancies", "RPBE": "by V vacancies", "optB86b-vdW": "by V vacancies"}}, "N-rich": {"lowest of these sites": {"r²SCAN": "V site", "PBEsol": "V site", "RPBE": "V site", "optB86b-vdW": "V site"}, "each route's highest saddle over the guest on its lowest site, eV": {"as an interstitial": {"r²SCAN": 11.33, "PBEsol": 11.39, "RPBE": 10.32, "optB86b-vdW": 11.11}, "by V vacancies": {"r²SCAN": 3.91, "PBEsol": 4.14, "RPBE": 3.96, "optB86b-vdW": 3.95}}, "lowest of these routes": {"r²SCAN": "by V vacancies", "PBEsol": "by V vacancies", "RPBE": "by V vacancies", "optB86b-vdW": "by V vacancies"}}}, "notes_on_the_results": {"doubts": ["The final run for the guest on the V site fell 0.22 eV into another electronic or magnetic state, and the atoms weren't relaxed again.", "The route by V vacancies has doubts, which its own record lists."]}, "run_times": ["r²SCAN relaxation of the perfect supercell, in our DFT code (128 atoms): 50 s on 16 vCPUs (AMD EPYC).", "r²SCAN single points at the full cutoff, on the fine mesh with a search for lower electronic states, and on the coarse mesh, in our DFT code (128 atoms): 379 s on 32 vCPUs (AMD EPYC).", "single points in PBEsol, RPBE, optB86b-vdW, in our DFT code (128 atoms): 97 s on 8 vCPUs (AMD EPYC).", "relaxations of a reference crystal or molecule in each functional, in our DFT code, 8 runs (1 to 2 atoms): 6 to 26 s each on 8 vCPUs (AMD EPYC).", "a search for single sites' forms with the learned potential PET-OMat-S 1.0, which only proposes structures (128 atoms): 45 s on 4 vCPUs (Intel Xeon).", "r²SCAN relaxations of one site, in our DFT code (128 atoms): 88 s on 8 vCPUs (AMD EPYC 9755).", "r²SCAN single points at the full cutoff, on the fine mesh with a search for lower electronic states, and on the coarse mesh, in our DFT code, 4 runs (128 to 129 atoms): 33 to 136 s each on one H100.", "single points in PBEsol, RPBE, optB86b-vdW, in our DFT code, 2 runs (128 to 129 atoms): 33 to 52 s each on one H100.", "a search for forms and paths with the learned potential PET-OMat-S 1.0, which only proposes structures (129 atoms): 2,699 s on 8 vCPUs (AMD EPYC).", "a stretch of the search for the lowest path, which is many r²SCAN relaxations and elastic bands, in our DFT code (129 atoms): 190 s on one H100."]}